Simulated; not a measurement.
{"formula": "MgTi2O4", "space_group": "I4_1/a", "property": "a calculation that gave no result", "of": {"calculation": "a core-hole calculation", "settings": {"element": "Mg", "functional": "hse06"}}, "method": {"name": "a core-hole calculation in HSE06, for the crystal as relaxed in r²SCAN+U (U = 1.4 eV on Ti)", "program": "dft"}, "notes": ["The remaining notes are on the crystal's structure and ground state.", "r²SCAN+U can choose the wrong magnetic order, or give one to a crystal that really has none.", "A U can give moments to a compound with one d electron that really has none, as it does the metal SrVO₃, and VO₂, whose ions really pair.", "With a U, an order of the d orbitals can distort a crystal far more than it really does."], "structure": {"origin_choice": 2, "cell": {"a": 6.038, "c": 8.625}, "sites": [["Mg", "4a", 0, 0.25, 0.125], ["Ti", "8d", 0, 0, 0.5], ["O", "16f", 0.0116, 0.0211, 0.7442]], "relaxed_in": "r²SCAN+U (U = 1.4 eV on Ti)", "starting_structure": "a calculated one from the Materials Project"}, "ground_state": {"method": "r²SCAN+U", "program": "dft", "energy_above_hull_meV_per_atom": 0, "magnetic_order": "antiferromagnetic"}, "notes_on_the_results": {"notes": ["The electrons did not reach self-consistency.", "The remaining notes are on the crystal's structure and ground state.", "The crystal's relaxation began in space group Fd-3m with 14 atoms in the primitive cell, and didn't keep that symmetry."]}, "run_times": {"this_calculation": ["HSE06 single point (28 atoms, 54 k-points, spin-polarised): 9.4 min on 16 vCPUs (AMD EPYC).", "PBEsol+U DFPT permittivity and Born charges with their ground state (28 atoms, 96 k-points, 384-point k-mesh for the field's response in a reduced basis, spin-polarised): 5.4 min on 16 vCPUs (AMD EPYC).", "pydefect, image-charge correction: 2 s on 4 vCPUs (Intel Xeon).", "HSE06 ΔSCF core-level binding energy from a ground state and a core-hole run, with its SCF unconverged (56 atoms, 3×3×3 k-mesh, spin-polarised): 32 min on 32 vCPUs (AMD EPYC).", "Together these used 21 vCPU-hours."]}}